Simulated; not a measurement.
{"formula": "La2Co3PdAs4", "space_group": "P-4m2", "property": "plasma frequency and Fermi velocity", "method": {"name": "r²SCAN", "program": "The DFT code and BoltzTraP2 26.3.1", "known_error": "In our tests on 28 metals, its plasma frequencies missed the measured ones by 13% in the median and were mostly too high, most of all in the magnets Fe and FeSn, at 1.7 and 2.6 times the measured."}, "notes": ["BoltzTraP2 interpolated the bands from 1066 irreducible k-points. The sums over the Fermi surface are at 300 K, without spin–orbit coupling. The plasma frequency is Drude's, unscreened. All electrons are taken to have one mean free path λ, which isn't calculated. Correlations that make electrons heavier are left out.", "These are the figures of the magnetic order that is given, and can change much with that order.", "The remaining notes are on the crystal's structure and ground state.", "r²SCAN puts the magnetic metals Cr, Fe and Co too low in energy beside many of their compounds, so one that has been made can seem unstable, most of all where that element is among its competing phases.", "r²SCAN can give a metal moments that are too large, or that the real one lacks, and can choose the wrong order."], "caution": "The crystal's structure or ground state is in some doubt; see the notes after the results.", "structure": {"cell": {"a": 4.262, "c": 9.615}, "sites": [["La", "2g", 0, 0.5, 0.2578], ["Co", "1a", 0, 0, 0], ["Co", "2g", 0, 0.5, 0.6055], ["Pd", "1b", 0.5, 0.5, 0], ["As", "1c", 0.5, 0.5, 0.5], ["As", "1d", 0, 0, 0.5], ["As", "2g", 0, 0.5, 0.8531]], "relaxed_in": "r²SCAN", "starting_structure": "a calculated one from the Alexandria database"}, "values": {"plasma_frequency_eV": 2.77, "rms_fermi_velocity_1e5_m_per_s": 3.75, "resistivity_times_mean_free_path_1e-16_ohm_m2": 26.7, "lowest_plasma_frequency_eV": 2.27, "highest_plasma_frequency_eV": 3.0, "resistivity_times_mean_free_path_along_best_axis_1e-16_ohm_m2": 22.8, "resistivity_times_mean_free_path_along_worst_axis_1e-16_ohm_m2": 40.4}, "ground_state": {"method": "r²SCAN", "program": "dft", "energy_above_hull_meV_per_atom": 40, "magnetic_order": "antiferromagnetic", "kind_of_order_is_decided_in_this_method": false}, "notes_on_the_results": {"notes": ["The plasma frequency is 3.00 eV in the ab plane and 2.27 along c, with a root mean square of 2.77. On their own k-mesh, these sums have 0.36 states per eV and atom at the Fermi level.", "The resistivity times λ is 22.8 × 10⁻¹⁶ Ω m² in the ab plane and 40.4 along c, with a harmonic mean of 26.7.", "The remaining notes are on the crystal's structure and ground state.", "The magnetic order is undecided, since the lowest states are too close to rank with confidence."]}, "run_times": {"this_property": ["r²SCAN single point with band energies, 12 runs (20 atoms, 256 k-points, spin-polarised): from 80 s (bands at 30 k-points) to 6.3 min (bands at 320 k-points) on 16 vCPUs, summing to 44 min.", "BoltzTraP2, band interpolation and Boltzmann transport, 5 runs (20 atoms, 16 bands): from 3 s (30 irreducible k-points) to 13 s (1,066 irreducible k-points) on 4 vCPUs (AMD EPYC), summing to 29 s.", "Together these used 12 vCPU-hours."]}}